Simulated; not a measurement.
{"formula": "BaMg2(AsO4)2", "space_group": "R-3", "property": "spin–orbit splittings at the band edges", "method": {"name": "r²SCAN with spin–orbit coupling", "program": "dft", "known_error": "In our tests on 11 semiconductors with no atom heavier than tellurium, r²SCAN's split-off energies were typically 5% under the measured ones (in Carrier and Wei, arXiv:cond-mat/0403409), while its gaps are usually too narrow, and its spin splittings have had only one test against measurement (Sakano et al., arXiv:1205.3005)."}, "notes": ["The bands, and so the gap, were made self-consistent with spin–orbit coupling, with no atom moved.", "The crystal has an inversion, which with time reversal keeps every level twofold, so no band's spins are split.", "The remaining notes are on the crystal's structure and ground state.", "The gap in r²SCAN is typically 20 to 30% too narrow, by our tests."], "structure": {"cell": {"a": 5.004, "c": 23.409}, "sites": [["Ba", "3a", 0, 0, 0], ["Mg", "6c", 0, 0, 0.1702], ["As", "6c", 0, 0, 0.4262], ["O", "6c", 0, 0, 0.3553], ["O", "18f", 0.0047, 0.3499, 0.2171]], "relaxed_in": "r²SCAN", "starting_structure": "a calculated one, made by putting other elements into a structure from the Materials Project or the Crystallography Open Database and relaxing it with the learned potential PET-OMat"}, "values": {"r²SCAN_gap_without_the_coupling_eV": 4.58, "r²SCAN_gap_with_the_coupling_eV": 4.56, "valence_top_at": "Γ", "conduction_bottom_at": "Γ", "valence_spin_splitting_meV": 0, "valence_spin_splitting_coefficient_α_eV_Å": 0, "conduction_spin_splitting_meV": 0, "conduction_spin_splitting_coefficient_α_eV_Å": 0}, "ground_state": {"method": "r²SCAN", "program": "dft", "energy_above_hull_meV_per_atom": 0, "magnetic_order": "none"}, "notes_on_the_results": {"notes": ["Without the coupling, neither edge is a threefold level that lies clear of the other bands, so no split-off energy is given."]}, "run_times": {"this_property": ["r²SCAN+SOC single point with band energies (13 atoms, 64 k-points, with a search for the band edges over many further k-points): 13 s on 16 vCPUs (AMD EPYC)."]}}